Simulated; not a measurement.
{"formula": "CsCN7", "space_group": "P2_12_12_1", "property": "electronic permittivity and Born charges", "method": {"name": "HSE06 perturbation theory, with the ions held, on the structure from r²SCAN", "program": "dft", "known_error": "In our tests of HSE06 on 19 crystals without moments, the electronic permittivity was typically 2% from the measured one, and at worst 35% too low."}, "notes": ["The indices and the reflectance, at normal incidence, hold well below the gap and above the vibrations, and the polarisability is by Clausius and Mossotti's relation. A single permittivity is a mean over directions, and the single index and the reflectance follow from the mean electronic permittivity. The principal indices are listed lowest first, and the birefringence is their spread.", "Tensors have x along a and y in the plane of a and b, and a Born tensor is that of the atom at its site's listed position, with a row for each direction of the field. An element's sites are numbered in the structure's order.", "The structure's stability wasn't tested in HSE06.", "The remaining notes are on the crystal's structure and ground state.", "The gap in r²SCAN is typically 20 to 30% too narrow, by our tests."], "structure": {"cell": {"a": 4.32, "b": 7.229, "c": 18.715}, "sites": [["Cs", "4a", 0.0808, 0.1415, 0.1723], ["C", "4a", 0.1746, 0.8425, 0.887], ["N", "4a", 0.0409, 0.0413, 0.4761], ["N", "4a", 0.0439, 0.4273, 0.9874], ["N", "4a", 0.0462, 0.0018, 0.8663], ["N", "4a", 0.0767, 0.6974, 0.8495], ["N", "4a", 0.1087, 0.1801, 0.4416], ["N", "4a", 0.1259, 0.2712, 0.6968], ["N", "4a", 0.1442, 0.4505, 0.6868]], "relaxed_in": "r²SCAN", "starting_structure": "a measured one from the Crystallography Open Database"}, "values": {"electronic_permittivity": 2.51, "refractive_index": 1.59, "principal_refractive_indices": [1.529, 1.602, 1.625], "birefringence": 0.096, "reflectance_below_the_gap": 0.051, "electronic_polarisability_Å3_per_formula_unit": 11.7, "electronic_permittivity_tensor": [[2.34, 0, 0], [0, 2.57, 0], [0, 0, 2.64]], "born_charges_e": [{"site": "Cs", "mean": 1.42, "tensor": [[1.32, 0.04, 0.12], [0.02, 1.6, -0.01], [-0.07, 0.1, 1.34]]}, {"site": "C", "mean": 0.9, "tensor": [[0.97, 0.08, 0.67], [0.04, 0.43, 0.05], [0.87, 0.07, 1.3]]}, {"site": "N1", "mean": 1.12, "tensor": [[0.51, 0.92, -0.51], [0.48, 1.48, -0.89], [-0.5, -1.82, 1.38]]}, {"site": "N2", "mean": -0.64, "tensor": [[-0.38, 0.51, 0.41], [0.21, -0.65, -0.38], [0.35, -0.91, -0.88]]}, {"site": "N3", "mean": -0.57, "tensor": [[-0.5, 0.09, -0.07], [-0.2, -0.69, -0.2], [-0.24, 0.07, -0.5]]}, {"site": "N4", "mean": -0.59, "tensor": [[-0.55, -0.03, -0.1], [0.31, -0.74, 0.22], [-0.1, -0.13, -0.48]]}, {"site": "N5", "mean": -0.96, "tensor": [[-0.63, -0.58, 0.52], [-0.27, -1.0, 0.48], [0.62, 1.11, -1.26]]}, {"site": "N6", "mean": -0.31, "tensor": [[-0.33, 0.14, 0.04], [0.28, -0.09, 0.28], [-0.03, 0.06, -0.49]]}, {"site": "N7", "mean": -0.38, "tensor": [[-0.41, -0.15, -0.02], [-0.17, -0.34, -0.22], [-0.08, -0.2, -0.39]]}]}, "ground_state": {"method": "r²SCAN", "program": "dft", "energy_above_hull_meV_per_atom": 363, "magnetic_order": "none"}, "run_times": {"this_property": ["HSE06 single point (36 atoms, 6 k-points): 18 s on 16 vCPUs (AMD EPYC).", "HSE06 DFPT permittivity and Born charges with their ground state (36 atoms, 6 k-points, further k-points of its own for the field's response): 98 s on 32 vCPUs (Intel Xeon).", "Together these used 57 vCPU-minutes."]}}